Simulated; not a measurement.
{"formula": "K3Ca2WO6", "space_group": "C2/m", "property": "refractive index and optical absorption", "method": {"name": "r²SCAN+U by independent particles, moved to HSE06's gap, without excitons, local fields, phonons or spin–orbit coupling", "program": "dft", "known_error": "We have no test on magnets, and in our tests on 54 other crystals with direct gaps over 1.2 eV, it missed the refractive index measured below the gap by 3% on average."}, "notes": ["In a magnet one shift for all transitions is crude, and those within an ion's own shell, which colour many such crystals, are missing. If p, d or f levels of W form a band edge, spin–orbit coupling mixes them, which can brighten a weak or forbidden transition, though not one that parity forbids, and can shrink the spread between polarisations.", "Spin–orbit coupling, which is left out, may change the gap and this spectrum.", "The onsets share the error of HSE06's gap. In our one test on a magnet of a 4d or 5d metal HSE06's gap was about 2 eV wider than the measured one, and in 44 magnetic insulators of 3d metals it missed by 0.7 eV on average.", "The remaining notes are on the crystal's structure and ground state.", "The gap in r²SCAN+U may be too narrow, but a U on Mo or W can also open a gap in a crystal that is really a metal.", "The magnetic orders were compared without spin–orbit coupling, which is strong on W, and can change which is lowest.", "r²SCAN+U can choose the wrong magnetic order, or give one to a crystal that really has none.", "A U can give moments to a compound with one d electron that really has none, as it does the metal SrVO₃, and VO₂, whose ions really pair."], "caution": "Some of these results are doubtful; see the notes after them.", "values": {"refractive_index_at_long_wavelengths": 1.93, "electronic_permittivity": 3.71, "refractive_index_at_589_nm": 1.92, "refractive_index_at_589_nm_by_polarisation": {"along b": 1.88, "perpendicular to the bc plane": 1.9, "along c": 1.97}, "birefringence_at_long_wavelengths": 0.066, "birefringence_at_589_nm": 0.09, "abbe_number": null, "onset_of_direct_absorption_at_1_per_μm_eV": 1.92, "onset_above_band_gap_eV": 0.18, "onset_of_direct_absorption_at_10_per_μm_eV": 4.48, "direct_absorption_at_589_nm_per_μm": 0.82, "efficiency_of_an_ideal_solar_cell_0.5_μm_thick_by_direct_absorption_percent": 11.8}, "structure": {"cell": {"a": 5.798, "b": 10.139, "c": 6.373, "beta": 107.84}, "sites": [["K", "2a", 0, 0, 0], ["K", "4g", 0, 0.3296, 0], ["Ca", "4h", 0, 0.1699, 0.5], ["W", "2d", 0, 0.5, 0.5], ["O", "4i", 0.2809, 0, 0.6781], ["O", "8j", 0.2109, 0.3525, 0.6865]], "relaxed_in": "r²SCAN+U (U = 3 eV on W)", "starting_structure": "a calculated one from the Alexandria database"}, "ground_state": {"method": "r²SCAN+U", "program": "dft", "energy_above_hull_meV_per_atom": 51, "magnetic_order": "antiferromagnetic"}, "notes_on_the_results": {"notes": ["Every transition is moved down by 0.02 eV, which makes the least direct gap 1.75 eV, as in HSE06. That is also its band gap.", "The transition across r²SCAN+U's least direct gap is forbidden or nearly so: its Kane energy 2|p|²/m is under 0.01 eV. No transition at that point up to 3.0 eV higher has a mean Kane energy of 1 eV.", "Some polarisation reaches 1 per μm at 1.81 eV, and each has done so by 2.35 eV. But they don't all reach it at once until 3.86 eV.", "Up to 9 eV, the mean ε₂, smoothed by 0.1 eV, has 5 peaks, of which the lowest in energy and the most prominent are 0.27 at 2.0 eV, 4.0 at 5.2 eV, 2.2 at 6.3 eV and 3.9 at 8.7 eV.", "Light of 589 nm lies above the direct gap, so the index there is the real part of a complex one, which we haven't tested and which can change fast with the wavelength. The mean index doesn't rise from 656 nm to 486, where it is 2.01 and 2.00, so it has no Abbe number.", "Sunlight (AM1.5G) offers 21.2 mA/cm² above the band gap of 1.75 eV, of which a film 500 nm thick on a mirror, with no reflection at its front, absorbs 9.0. With only the radiative loss of a perfect absorber with that gap, a film's efficiency would be 11.8%.", "HSE06 can hold up moments and open a false gap in a compound of a 4d or 5d metal that is really a metal, as many ruthenates and molybdates are.", "The remaining notes are on the crystal's structure and ground state.", "The lowest calculated mixture of competing phases rests on the fitted energy of W, with which that metal's compounds are usually off by 0.1 eV for each of its atoms, and seldom by over 0.3. Alloys and other metal-rich compounds of W are left out in r²SCAN+U, and one of them might lower the mixture."]}, "run_times": {"this_property": ["HSE06 single point with band energies, 2 runs (24 atoms, 24 k-points, bands at 3 k-points, spin-polarised): 88 s to 1.7 min each on 16 vCPUs (Intel Xeon).", "PBEsol+U single point, 2 runs (24 atoms, 9 k-points, spin-polarised): 8 to 9 s each on 4 vCPUs (Intel Xeon).", "PBEsol+U search for the lowest filling of the orbitals (24 atoms, 9 k-points, spin-polarised, light settings): 1.7 min on 4 vCPUs (Intel Xeon).", "r²SCAN+U single point with independent-particle optics (24 atoms, 120 k-points, 202 bands, k·p interpolation between the k-points, spin-polarised): 2.5 min on 16 vCPUs (Intel Xeon).", "r²SCAN+U single point with independent-particle optics (24 atoms, 120 k-points, 1 k-point for the optics, 65 empty bands, spin-polarised): 86 s on 16 vCPUs (Intel Xeon).", "Together these used 2.0 vCPU-hours."]}}